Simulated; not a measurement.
{"formula": "Na3CrCl6", "space_group": "P-31c", "property": "band gap", "method": {"name": "HSE06, without phonons or spin–orbit coupling", "program": "dft", "known_error": "In our tests on 44 magnetic insulators of 3d metals, HSE06 missed the measured gap, mostly an edge of absorption, by 0.7 eV on average, and was usually too wide."}, "notes": ["HSE06's band edges were sought on its k-mesh, at points where the ground state's bands lie at or near their edges, and where its own levels pointed to a narrower gap. So a place that symmetry doesn't fix is usually taken from those bands, and is only rough.", "Excitations within a partly filled d shell can absorb light far below this gap.", "Coordinates of k are in the reciprocal axes of the conventional cell.", "The remaining notes are on the crystal's structure and ground state.", "r²SCAN+U can choose the wrong magnetic order, or give one to a crystal that really has none."], "caution": "The crystal's structure or ground state is in some doubt; see the notes after the results.", "values": {"band_gap_eV": 4.35, "gap_type": "direct", "valence_top_at": "near k = (0.67, −0.33, 0.33)", "conduction_bottom_at": "near k = (0.67, −0.33, 0.33)", "least_direct_gap_eV": 4.35, "sizes_of_the_largest_moments_within_atomic_spheres_μB": {"Cr": 2.79}}, "structure": {"cell": {"a": 6.801, "c": 12.055}, "sites": [["Na", "2a", 0, 0, 0.25], ["Na", "4f", "1/3", "2/3", 0.5408], ["Cr", "2c", "1/3", "2/3", 0.25], ["Cl", "12i", 0.0562, 0.379, 0.1344]], "relaxed_in": "r²SCAN+U (U = 1 eV on Cr)", "starting_structure": "a calculated one from the Materials Project"}, "ground_state": {"method": "r²SCAN+U", "program": "dft", "energy_above_hull_meV_per_atom": 2, "band_gap_eV": 3.08, "magnetic_order": "ferromagnetic", "kind_of_order_is_decided_in_this_method": false}, "notes_on_the_results": {"notes": ["Both edges belong to the majority spin.", "The remaining notes are on the crystal's structure and ground state.", "The magnetic order is undecided, since the lowest states are too close to rank with confidence.", "The gap depends on the order: in r²SCAN+U and on the same k-points, another state, with opposed spins and no net moment, has a gap that is 0.05 eV wider."]}, "run_times": {"this_property": ["HSE06 single point with band energies (20 atoms, 12 k-points, bands at 3 k-points, spin-polarised): 51 s on 16 vCPUs (AMD EPYC)."]}}